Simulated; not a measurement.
{"formula": "Fe3Al2Si3", "space_group": "P-1", "property": "Bader charges", "method": {"name": "r²SCAN, with Bader's analysis of the density", "program": "our DFT code", "known_error": "In our tests on over 100 crystals, our DFT code's and VASP's mean charges of an element differed by 0.01 e in the median, and by about 0.3 e at most, in perchlorates, where our DFT code's match a calculation with all the electrons."}, "notes": ["Sites are numbered by element in the order of the structure's list, and are given only where an element's atoms differ by 0.05 e or more.", "A Bader charge is not an oxidation state: in a salt it's usually smaller, and in an alloy it also counts how the atoms share the space.", "Our own script averages the atoms' charges, and gives any maximum of the density on a bond between two like atoms of a non-metal or metalloid to those atoms.", "The remaining notes are on the crystal's structure and ground state.", "In an intermetallic compound, boride, carbide or silicide of a transition metal, the gap in r²SCAN can be too wide as well as too narrow."], "structure": {"cell": {"a": 4.561, "b": 6.27, "c": 7.392, "alpha": 101.85, "beta": 106.78, "gamma": 100.58}, "sites": [["Fe", "2i", 0.0393, 0.2914, 0.4143], ["Fe", "2i", 0.1345, 0.3181, 0.0569], ["Fe", "2i", 0.3645, 0.028, 0.2328], ["Al", "2i", 0.0503, 0.6443, 0.272], ["Al", "2i", 0.4135, 0.6749, 0.0512], ["Si", "2i", 0.1802, 0.9771, 0.8876], ["Si", "2i", 0.2752, 0.0411, 0.5322], ["Si", "2i", 0.4582, 0.587, 0.6521]], "relaxed_in": "r²SCAN", "starting_structure": "a measured one from the Crystallography Open Database"}, "values": {"mean_charges_e": {"Fe": -1.33, "Al": 1.98, "Si": 0.01}, "charges_of_unlike_sites_e": {"Fe1": -0.78, "Fe2": -2.29, "Fe3": -0.91, "Al1": 1.9, "Al2": 2.06, "Si1": -0.08, "Si2": 0.16, "Si3": -0.06}, "mean_basin_volumes_Å3": {"Fe": 15.1, "Al": 5.6, "Si": 13.1}}, "ground_state": {"method": "r²SCAN", "program": "our DFT code", "energy_above_hull_meV_per_atom": 0, "magnetic_order": "none"}, "run_times": {"this_property": ["Our DFT code, r²SCAN single point with Bader charges (16 atoms, 240 k-points): 22 s on 16 vCPUs (AMD EPYC)."]}}